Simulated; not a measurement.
{"formula": "BaCaAs2", "space_group": "P-6m2", "property": "Pockels effect", "method": {"name": "r²SCAN perturbation theory for χ⁽²⁾, the Raman tensors and the Born charges, and r²SCAN+rVV10 finite displacements for the vibrations at Γ, in a clamped cell at 0 K and at low optical frequency", "program": "The DFT code, with our own scripts for combining those by Veithen, Gonze and Ghosez's formula", "known_error": "The error of these figures isn't known, since our tests against measurement counted no such run."}, "caution": "Some of these results are doubtful; see the notes after them.", "values": {"largest_r_pm_per_V": null, "largest_n3r_pm_per_V": null, "largest_n3r_over_the_permittivity_along_the_field_pm_per_V": null}, "structure": {"cell": {"a": 4.751, "c": 6.362}, "sites": [["Ba", "1a", 0, 0, 0], ["Ca", "1d", "1/3", "2/3", 0.5], ["As", "2i", "2/3", "1/3", 0.3019]], "relaxed_in": "r²SCAN+rVV10", "starting_structure": "a calculated one from the Open Quantum Materials Database"}, "ground_state": {"method": "r²SCAN+rVV10", "program": "dft", "energy_above_hull_meV_per_atom": 2, "magnetic_order": "none"}, "notes_on_the_results": {"notes": ["This run failed a check, so its figures are only in these notes, as calculated, and aren't given as values. In r²SCAN+rVV10 the gap is only 0.19 eV, under our limit of 0.3 eV, below which a response of third order may be far off.", "The electrons' response keeps r²SCAN's own gap, which is about 0.2 eV on its k-mesh, though a mesh can miss the band edges. The cell is clamped, as above its acoustic resonances, so the part that a piezoelectric strain adds is left out.", "r in pm/V, with its electrons' and its ions' parts in brackets, and x along a and z along c: r₂₂ = +1.27 (+0.45, +0.82), and symmetry gives the rest.", "The largest coefficient for any polarisation of the light and direction of the field is 1.27 pm/V, for light polarised along a and a field at θ = 90° from z and φ = 90° from x. The clamped permittivity along that field is 10.3.", "Of that coefficient, taken as positive, the electrons give +0.45 pm/V and the ions +0.82. The ions' largest parts come from the vibrations at 205 cm⁻¹ (+0.46 pm/V, with its kinetic energy 78% on Ca and 22% on As) and 103 cm⁻¹ (+0.36 pm/V, with 58% on Ba and 32% on As).", "The electrons' refractive index n at low frequency is 2.507 for light polarised across c and 3.094 along it. A field E changes the refractive index n by −n³rE/2.", "The product n³r reaches 20.0 pm/V, for about the same light and field as r.", "The ratio of n³r to the clamped permittivity along the field reaches 1.95 pm/V, for about the same light and field as r.", "The remaining notes are on the crystal's structure and ground state.", "In r²SCAN+rVV10, a gap as narrow as this crystal's is often half the real one, or less."]}, "run_times": {"this_property": ["r²SCAN DFPT Raman tensors and χ⁽²⁾ with their ground state (4 atoms, 100 k-points, 1,690-point k-mesh for the density and further k-points of its own for the field's response): 2.0 min on 16 vCPUs (AMD EPYC).", "r²SCAN+rVV10 finite-difference Γ-point phonons with their ground state (4 atoms, 384 k-points): 29 s on 16 vCPUs (AMD EPYC).", "r²SCAN DFPT permittivity and Born charges with their ground state (4 atoms, 384 k-points, 968-point k-mesh for the density and further k-points of its own for the field's response): 56 s on 4 vCPUs (AMD EPYC).", "Together these used 43 vCPU-minutes."]}}